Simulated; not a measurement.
{"formula": "Y6NiIr5", "space_group": "Cmmm", "property": "magnetic ground state among collinear orders", "method": {"name": "r²SCAN", "program": "dft", "known_error": "On metals with no moment on V to Ni or in an f shell in our tests, it told rightly whether a magnet has a net moment or is an antiferromagnet in 4 of 7, gave moments to 7 of 18 that have no magnetic order, and made weak magnets' moments several times too large. Its competing phases and elements may have used any of our builds. Put on one zero, their energies agreed within 0.13 meV per atom in nine of ten, but about one magnetic run in fifty ended in another state."}, "notes": ["The moments are spins alone, and a site's is that within a sphere whose radius is about 0.4 of its atom's shortest bond.", "A label such as Ir1 counts that element's sites, in the structure's order.", "The values with spin–orbit coupling rest on a further run, with no atom moved and the spins started along c. All the others leave it out.", "The polarisation is averaged over about 0.1 eV.", "The magnetic orders were compared without spin–orbit coupling, which is strong on Ir, and can change which is lowest."], "caution": "Some of these results are doubtful; see the notes after them.", "structure": {"cell": {"a": 4.822, "b": 14.479, "c": 6.825}, "sites": [["Y", "4k", 0, 0, 0.2494], ["Y", "8n", 0, 0.3334, 0.2492], ["Ni", "2b", 0.5, 0, 0], ["Ir", "2c", 0.5, 0, 0.5], ["Ir", "4i", 0, 0.1652, 0], ["Ir", "4j", 0, 0.1671, 0.5]], "relaxed_in": "r²SCAN", "starting_structure": "a calculated one from the Alexandria database"}, "values": {"magnetic_order": "ferromagnetic", "kind_of_order_is_decided_in_this_method": false, "net_moment_μB_per_formula_unit": 0.77, "magnetisation_T": 0.038, "site_moments_μB": {"Ni": 0.09, "Ir1": 0.23, "Ir2": 0.1, "Ir3": 0.32}, "spin_polarisation_at_fermi_level_percent": 24, "with_spin_orbit": {"sizes_of_spin_moments_μB": {"Ir": {"from": 0.1, "to": 0.32}}, "net_spin_moment_μB_per_formula_unit": 0.72}, "without_it_on_the_same_k_points": {"sizes_of_spin_moments_μB": {"Ir": {"from": 0.13, "to": 0.39}}, "net_spin_moment_μB_per_formula_unit": 0.77}, "list_of_orders": [{"order": "parallel spins", "energy_meV_per_magnetic_atom": 0}, {"order": "spins opposed in half of the Ir3–Ir3 pairs at 3.40 Å and half of the Ir1–Ir3 pairs at 3.42 Å (0.3 μB on only 2/3 of the Ir)", "energy_meV_per_magnetic_atom": 7.0}, {"order": "no moments", "energy_meV_per_magnetic_atom": 18.9}]}, "ground_state": {"method": "r²SCAN", "program": "dft", "energy_above_hull_meV_per_atom": 30}, "notes_on_the_results": {"notes": ["By their coarse meshes of k-points, the list's energies can be several meV off.", "The magnetic order is undecided, since the lowest states are too close to rank with confidence. One of them has opposed spins and no net moment, and the values are for another. DFT often gives a metal weak moments that the real one lacks, so this one's may not be real.", "This is the lowest state found from 14 collinear starts. The list's distances and energies, per magnetic atom, are from rougher runs with fewer k-points, on the structure relaxed from parallel spins. With the two compared states relaxed and with the full k-points, the best other state lies 2.1 meV per magnetic atom higher. The atoms that count as magnetic here are 3/5 of the Ir."]}}